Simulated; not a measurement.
{"material": "amorphous SiO₂/largely crystalline HfO₂ with an oxide layer of 50% Be and 50% Sn", "family": "dipole layers between amorphous silica and largely crystalline hafnia", "design": {"dopant": "Sn", "codopant": "Be", "share": 50}, "added_cations_1e14_per_cm2": {"Be": 3.63, "Sn": 3.63}, "method": "Learned potentials made this structure. NEP89 quenched the two films, and PET-MAD relaxed them, and then, with every mass set to 25 u, melted the middle of the stack at 5000 K, held it at 3200 K for 4.5 ps, cooled it to 1400 K in 9 ps and then to 100 K, and relaxed it. r²SCAN at 500 eV (PAW, Γ point, dipole correction) then relaxed it for up to 12 steps, towards 0.12 eV/Å. Atoms tagged 0 stayed where the potentials put them, and those tagged 2 moved as one body. The undoped stacks' and crystalline oxides' values were calculated beforehand in the DFT code, with the same PAW files. A threshold shift is the vacuum step of a blank, which is the same stack with a layer of HfO₂, less this stack's.", "check_against_measurements": "This method missed its check: for six elements, differences between mean shifts were 0.32 V off, where 0.25 was allowed and predicting no change gives 0.44. That supports a large change's direction, and not its size. The other quantities are unchecked. No measured shift was compared for Be. No measured shift was compared for Sn.", "limits": "There is no silicon channel, gate metal or fixed charge, and the layer was put at the interface by hand. The potentials have no explicit long-range electrostatics. PET-MAD's energies favour large dipoles more than r²SCAN's do, so it probably exaggerates differences between layers. The slab's free faces can set its gap. The melt's height is fixed by an assumed volume for each oxide, which the added thickness mostly repeats.", "note": "This is one small glass. Its step scatters from glass to glass by 0.6 to 1.2 V, depending on the layer, so only the mean of many is a prediction. A state's shares are as the DFT code divides it among the atoms, and another division would give other shares.", "zero_of_the_shifts": "The blank only adds HfO₂ to HfO₂, which should shift nothing, yet its vacuum step lies 0.26 ± 0.05 V from that of the stack with no layer, for an unknown cause. So the zero of these shifts is unsure by about that much, and those from the blank were mostly more negative than the measured ones.", "threshold_shift_of_all_cells_V": {"mean": -0.002, "standard_error": 0.074, "cells": 120, "mean_from_the_stack_with_no_layer": 0.257}, "r2SCAN": {"vacuum_step_hafnia_less_silica_eV": -3.394, "slab_gap_eV": 1.73, "highest_filled_state_shares": {"Si": 0.04, "O": 0.94, "Hf": 0.0, "Sn": 0.0, "Be": 0.02}, "lowest_empty_state_shares": {"Si": 0.02, "O": 0.55, "Hf": 0.1, "Sn": 0.33, "Be": 0.0}, "threshold_shift_V": 2.773, "largest_force_left_eV_per_angstrom": 0.083, "dopants": {"Be": {"effective_coordination_number": 3.29, "oxygen_bond_angstrom": 1.592, "share_of_its_oxygens_on_Si": 0.36, "share_of_its_oxygens_on_Hf": 0.45}, "Sn": {"effective_coordination_number": 5.0, "oxygen_bond_angstrom": 2.026, "share_of_its_oxygens_on_Si": 0.37, "share_of_its_oxygens_on_Hf": 0.58}}, "Si_O_Si_bridges": 42, "oxygens_on_one_Si": 12, "O_O_bonds": 0}, "structure_from_the_learned_potentials": {"cell_angstrom": [10.5, 10.5, 29.0], "elements": "Si O O Si Si O O O O Si O O O Si O Si O Si O O O O Si O Si Si Si Si O O Si O O O Si Si Si Si O O O O Si O O O Si O O O O O O O O Si O O O O O O O O O Si O Si O Si O Si O O O Hf O O Hf O Hf Hf Hf O O Hf Hf O Hf O O O Hf O Hf O O O O O Hf Hf O O Hf O Hf O O O O O O Hf Hf O O Hf O O O O O Hf O Hf O O O Hf O Hf O O O Hf Hf O O Hf O O O O O Sn Sn O O O O O O Sn O Sn O O O Be Be Be Be O", "tags": "01111010111010101101110001110011001101001000010100111111110111100010000121221121212121122221121111212221221111211112212212112222221221121211212111111111111111111111", "positions_angstrom": [[6.169, 8.598, 8.694], [10.431, 0.122, 12.144], [9.968, 3.161, 9.995], [9.287, 10.023, 11.186], [7.455, 3.418, 12.843], [3.147, 6.063, 6.935], [5.062, 5.755, 11.148], [7.966, 6.501, 6.192], [5.345, 8.06, 9.966], [6.931, 8.945, 13.034], [3.032, 3.548, 15.246], [3.481, 0.656, 8.355], [6.056, 3.353, 10.726], [1.668, 5.991, 7.625], [5.888, 10.054, 13.613], [1.436, 3.488, 6.326], [0.892, 7.317, 14.334], [1.064, 1.11, 12.768], [7.749, 8.847, 8.885], [5.617, 2.849, 16.671], [5.258, 0.931, 10.373], [1.899, 7.137, 11.858], [9.06, 3.06, 6.672], [9.16, 4.525, 7.316], [2.323, 1.757, 8.542], [9.806, 4.28, 11.179], [5.266, 4.267, 11.748], [1.429, 6.158, 10.626], [2.502, 4.258, 5.313], [5.231, 5.897, 5.535], [8.618, 7.702, 9.664], [8.277, 4.149, 11.642], [0.892, 1.212, 9.064], [1.892, 6.64, 9.105], [6.004, 7.048, 11.026], [10.157, 3.425, 14.022], [6.396, 6.218, 6.679], [2.285, 7.162, 13.455], [6.425, 4.864, 7.616], [9.197, 1.808, 7.705], [8.521, 3.36, 14.077], [5.918, 7.503, 7.535], [6.14, 3.351, 7.039], [2.119, 2.193, 6.99], [5.834, 2.175, 8.109], [2.968, 2.828, 9.562], [3.899, 4.96, 5.962], [2.293, 0.205, 13.175], [10.445, 3.09, 5.731], [4.702, 3.563, 6.29], [3.024, 5.774, 13.918], [1.617, 2.171, 11.674], [10.324, 5.758, 10.684], [0.087, 4.119, 12.618], [3.89, 3.461, 12.085], [2.641, 3.257, 11.088], [2.093, 4.74, 10.899], [8.997, 0.667, 10.063], [7.493, 2.953, 6.157], [6.159, 4.368, 13.142], [7.57, 6.838, 10.583], [9.706, 8.584, 10.508], [0.366, 1.957, 13.994], [9.209, 6.753, 8.523], [0.376, 6.528, 6.704], [5.028, 0.92, 8.773], [7.912, 9.695, 11.99], [9.854, 1.72, 9.187], [5.696, 10.062, 8.273], [9.309, 6.097, 7.074], [1.32, 4.409, 7.686], [3.387, 5.117, 15.349], [7.356, 10.132, 21.869], [4.146, 0.798, 17.93], [2.102, 2.396, 23.635], [5.606, 3.768, 22.16], [8.846, 6.483, 16.369], [0.505, 8.774, 17.951], [3.858, 6.351, 23.263], [2.062, 8.778, 20.014], [2.106, 3.766, 22.162], [3.827, 2.028, 16.158], [9.105, 9.018, 22.162], [0.377, 3.598, 18.199], [5.608, 5.206, 23.686], [7.384, 2.066, 19.488], [0.371, 7.474, 19.516], [7.354, 7.606, 21.678], [0.358, 6.353, 23.263], [0.353, 7.605, 21.678], [9.105, 7.647, 23.636], [5.604, 8.413, 19.953], [2.174, 10.138, 17.945], [5.607, 10.456, 23.685], [2.088, 4.813, 18.418], [4.712, 1.382, 14.521], [9.214, 6.201, 19.802], [6.156, 9.536, 16.3], [2.103, 7.646, 23.638], [3.804, 8.755, 18.052], [2.105, 9.017, 22.164], [7.357, 6.352, 23.262], [3.85, 7.605, 21.679], [5.695, 0.837, 19.851], [0.356, 1.103, 23.26], [0.356, 10.13, 21.872], [0.466, 2.098, 19.53], [7.066, 5.658, 18.495], [2.222, 0.961, 19.574], [8.977, 3.542, 19.998], [0.352, 2.354, 21.676], [4.133, 5.772, 18.723], [1.97, 6.256, 19.817], [9.093, 4.733, 18.348], [7.5, 7.257, 19.655], [9.106, 10.456, 23.686], [3.849, 2.354, 21.676], [5.476, 4.559, 17.796], [0.357, 4.882, 21.873], [2.106, 10.455, 23.686], [2.154, 3.485, 20.071], [5.603, 2.397, 23.631], [8.816, 9.808, 16.327], [3.674, 7.494, 19.609], [2.108, 5.204, 23.687], [3.856, 1.103, 23.26], [9.103, 2.397, 23.632], [3.856, 4.881, 21.872], [5.603, 7.647, 23.634], [9.106, 3.768, 22.16], [7.81, 3.226, 17.665], [7.356, 1.104, 23.259], [3.855, 10.13, 21.872], [2.747, 0.16, 16.009], [3.534, 3.35, 17.946], [5.605, 9.018, 22.161], [3.968, 2.082, 19.575], [7.351, 2.357, 21.675], [5.657, 3.445, 19.766], [5.633, 9.84, 18.302], [9.107, 5.206, 23.686], [9.123, 8.757, 19.938], [7.357, 4.883, 21.87], [4.821, 5.387, 16.074], [3.386, 8.252, 13.908], [3.819, 10.109, 14.193], [7.739, 8.129, 16.066], [9.17, 1.013, 19.739], [6.827, 1.891, 12.658], [0.429, 0.818, 17.879], [5.993, 7.788, 12.446], [7.359, 0.594, 17.957], [0.065, 4.307, 15.314], [0.312, 6.191, 15.815], [7.232, 1.366, 15.35], [9.33, 10.086, 18.247], [2.275, 5.712, 16.455], [7.84, 8.202, 14.147], [0.309, 6.026, 17.897], [7.392, 0.18, 16.284], [7.08, 2.479, 16.385], [6.048, 1.898, 11.177], [6.293, 1.124, 14.042], [7.376, 8.393, 18.081]]}, "structure_after_r2SCAN": {"cell_angstrom": [10.5, 10.5, 29.0], "elements": "Si O O Si Si O O O O Si O O O Si O Si O Si O O O O Si O Si Si Si Si O O Si O O O Si Si Si Si O O O O Si O O O Si O O O O O O O O Si O O O O O O O O O Si O Si O Si O Si O O O Hf O O Hf O Hf Hf Hf O O Hf Hf O Hf O O O Hf O Hf O O O O O Hf Hf O O Hf O Hf O O O O O O Hf Hf O O Hf O O O O O Hf O Hf O O O Hf O Hf O O O Hf Hf O O Hf O O O O O Sn Sn O O O O O O Sn O Sn O O O Be Be Be Be O", "tags": "01111010111010101101110001110011001101001000010100111111110111100010000121221121212121122221121111212221221111211112212212112222221221121211212111111111111111111111", "positions_angstrom": [[6.169, 8.598, 8.694], [10.471, 0.068, 12.129], [9.946, 3.153, 10.015], [9.332, 9.994, 11.148], [7.475, 3.433, 12.824], [3.147, 6.063, 6.935], [5.084, 5.718, 11.111], [7.966, 6.501, 6.192], [5.377, 8.063, 9.993], [7.022, 8.853, 12.972], [3.273, 3.52, 15.128], [3.481, 0.656, 8.355], [6.123, 3.339, 10.726], [1.668, 5.991, 7.625], [5.997, 9.979, 13.549], [1.436, 3.488, 6.326], [1.074, 7.285, 14.285], [1.069, 1.092, 12.743], [7.749, 8.847, 8.885], [5.879, 2.812, 16.497], [5.268, 0.928, 10.378], [1.976, 7.139, 11.801], [9.06, 3.06, 6.672], [9.16, 4.525, 7.316], [2.323, 1.757, 8.542], [9.82, 4.293, 11.178], [5.275, 4.234, 11.716], [1.447, 6.148, 10.605], [2.502, 4.258, 5.313], [5.231, 5.897, 5.535], [8.627, 7.706, 9.643], [8.296, 4.222, 11.674], [0.892, 1.212, 9.064], [1.892, 6.64, 9.105], [6.036, 7.004, 11.005], [10.157, 3.398, 14.012], [6.396, 6.218, 6.679], [2.44, 7.15, 13.36], [6.425, 4.864, 7.616], [9.197, 1.808, 7.705], [8.513, 3.411, 14.109], [5.918, 7.503, 7.535], [6.14, 3.351, 7.039], [2.119, 2.193, 6.99], [5.834, 2.175, 8.109], [2.972, 2.836, 9.549], [3.899, 4.96, 5.962], [2.329, 0.231, 13.17], [10.445, 3.09, 5.731], [4.702, 3.563, 6.29], [3.217, 5.776, 13.814], [1.604, 2.169, 11.664], [10.346, 5.766, 10.695], [0.092, 4.114, 12.629], [3.906, 3.424, 12.046], [2.638, 3.245, 11.071], [2.088, 4.729, 10.919], [9.014, 0.658, 10.066], [7.493, 2.953, 6.157], [6.138, 4.319, 13.135], [7.598, 6.82, 10.562], [9.751, 8.567, 10.465], [0.325, 1.914, 13.966], [9.209, 6.753, 8.523], [0.376, 6.528, 6.704], [5.028, 0.92, 8.773], [7.952, 9.649, 11.931], [9.854, 1.72, 9.187], [5.696, 10.062, 8.273], [9.309, 6.097, 7.074], [1.32, 4.409, 7.686], [3.623, 5.09, 15.216], [7.62, 10.031, 21.727], [4.415, 0.74, 17.789], [2.366, 2.295, 23.493], [5.871, 3.667, 22.018], [9.078, 6.415, 16.296], [0.776, 8.707, 17.823], [4.122, 6.25, 23.12], [2.324, 8.693, 19.89], [2.37, 3.665, 22.02], [4.073, 1.996, 16.02], [9.37, 8.917, 22.02], [0.65, 3.53, 18.089], [5.873, 5.105, 23.544], [7.656, 1.989, 19.335], [0.624, 7.392, 19.373], [7.619, 7.505, 21.536], [0.622, 6.252, 23.12], [0.617, 7.504, 21.536], [9.37, 7.546, 23.493], [5.858, 8.341, 19.84], [2.446, 10.075, 17.798], [5.872, 10.355, 23.543], [2.355, 4.743, 18.293], [4.893, 1.366, 14.364], [9.47, 6.12, 19.642], [6.396, 9.474, 16.195], [2.367, 7.545, 23.495], [4.059, 8.679, 17.923], [2.369, 8.916, 22.022], [7.622, 6.252, 23.12], [4.115, 7.504, 21.537], [5.963, 0.76, 19.716], [0.62, 1.002, 23.118], [0.62, 10.03, 21.73], [0.73, 2.02, 19.39], [7.315, 5.539, 18.387], [2.488, 0.888, 19.424], [9.23, 3.458, 19.854], [0.616, 2.254, 21.534], [4.391, 5.688, 18.612], [2.225, 6.184, 19.685], [9.35, 4.652, 18.171], [7.748, 7.147, 19.515], [9.37, 10.355, 23.544], [4.114, 2.254, 21.534], [5.725, 4.495, 17.637], [0.622, 4.781, 21.731], [2.371, 10.354, 23.544], [2.43, 3.4, 19.938], [5.868, 2.297, 23.489], [9.053, 9.682, 16.214], [3.932, 7.416, 19.47], [2.373, 5.104, 23.545], [4.121, 1.003, 23.118], [9.367, 2.297, 23.489], [4.12, 4.78, 21.73], [5.868, 7.546, 23.492], [9.37, 3.668, 22.018], [8.088, 3.121, 17.505], [7.621, 1.003, 23.116], [4.12, 10.03, 21.73], [2.982, 0.113, 15.895], [3.809, 3.29, 17.815], [5.87, 8.918, 22.019], [4.244, 2.006, 19.43], [7.616, 2.256, 21.533], [5.92, 3.361, 19.627], [5.883, 9.758, 18.167], [9.371, 5.105, 23.544], [9.363, 8.673, 19.778], [7.621, 4.782, 21.728], [5.05, 5.37, 15.954], [3.523, 8.261, 13.783], [3.941, 10.119, 14.02], [7.937, 8.025, 15.947], [9.445, 0.923, 19.612], [6.961, 1.868, 12.596], [0.682, 0.757, 17.742], [6.065, 7.68, 12.46], [7.643, 0.493, 17.844], [0.14, 4.231, 15.325], [0.529, 6.114, 15.717], [7.445, 1.249, 15.225], [9.603, 10.021, 18.098], [2.504, 5.64, 16.338], [8.007, 8.135, 14.041], [0.568, 5.958, 17.777], [7.635, 0.086, 16.167], [7.344, 2.433, 16.184], [6.13, 1.875, 11.129], [6.472, 1.046, 13.932], [7.543, 8.255, 17.941]]}, "run_times": ["melt and quench of 2 cells with the learned potential PET-MAD, 64 runs (164 atoms): 2,167 to 7,486 s each on 4 vCPUs (AMD EPYC, Intel Xeon).", "r²SCAN relaxation, 128 runs (164 atoms): 135 to 988 s each on 16 vCPUs (AMD EPYC, Intel Xeon).", "HSE06 single point, 4 runs (164 atoms): 730 to 1,393 s each on 16 vCPUs (AMD EPYC, Intel Xeon)."]}